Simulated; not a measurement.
{"formula": "CaMg9Ni3", "space_group": "C2/m", "property": "electric field gradients and quadrupole couplings", "method": {"name": "r²SCAN", "program": "our DFT code", "known_error": "In our tests on 74 crystals, 83 quadrupole couplings of various elements lay typically 10% from the measured ones, and within 25% four times in five, though small ones can be far off."}, "notes": ["The gradients are for atoms at rest. Vzz is the tensor's principal value of largest size. A coupling is the size of eQVzz/h, for the isotope's tabulated quadrupole moment Q (Stone, IAEA, INDC(NDS)-0833, 2021). A site's number counts its element's sites in the structure's order."], "caution": "Some of these results are doubtful; see the notes after them.", "structure": {"cell": {"a": 5.439, "b": 13.902, "c": 7.06, "beta": 110.87}, "sites": [["Ca", "2a", 0, 0, 0], ["Mg", "2c", 0, 0, 0.5], ["Mg", "8j", 0.0855, 0.3858, 0.2158], ["Mg", "8j", 0.1521, 0.1796, 0.3207], ["Ni", "2d", 0, 0.5, 0.5], ["Ni", "4e", 0.25, 0.25, 0]], "relaxed_in": "r²SCAN", "starting_structure": "a calculated one from the Alexandria database"}, "values": {"sites": {"Ca": {"Vzz_1e21_V_per_m2": 0.85, "asymmetry": 0.44, "isotope": "43Ca", "quadrupole_coupling_size_MHz": 0.837, "highest_NQR_line_MHz": 0.176}, "Mg1": {"Vzz_1e21_V_per_m2": -1.51, "asymmetry": 0.06, "Vzz_axis": "towards a neighbouring Ni", "isotope": "25Mg", "quadrupole_coupling_size_MHz": 7.28, "highest_NQR_line_MHz": 2.18}, "Mg2": {"Vzz_1e21_V_per_m2": -1.77, "asymmetry": 0.54, "Vzz_axis": "at 35° to its shortest bond (to Ni)", "isotope": "25Mg", "quadrupole_coupling_size_MHz": 8.51, "highest_NQR_line_MHz": 2.43}, "Mg3": {"Vzz_1e21_V_per_m2": 1.23, "asymmetry": 0.96, "Vzz_axis": "at 81° to its shortest bond (to Ni)", "isotope": "25Mg", "quadrupole_coupling_size_MHz": 5.92, "highest_NQR_line_MHz": 1.58}, "Ni1": {"Vzz_1e21_V_per_m2": null}, "Ni2": {"Vzz_1e21_V_per_m2": -3.0, "asymmetry": 0.29, "isotope": "61Ni", "quadrupole_coupling_size_MHz": 11.7, "highest_NQR_line_MHz": 5.96}}}, "ground_state": {"method": "r²SCAN", "program": "our DFT code", "energy_above_hull_meV_per_atom": 66, "magnetic_order": "none"}, "notes_on_the_results": {"notes": ["In 10²¹ V/m², Vzz comes out as +0.23 (asymmetry 0.83) at Ni1. That isn't given as a value, since it changes much with the k-points.", "The gradient at Ni2 is less sure than the known error says. In our repeats of gradients over 0.3 × 10²¹ V/m² that passed our other checks, our DFT code's and VASP's sizes differed by over a quarter at 17 of 48 sites of Ni and 12 of 44 of Ir, against 4% of all others.", "At Ca and Ni2, a coarser mesh of k-points may change the gradient by up to a quarter, or by 0.04 × 10²¹ V/m² where it is small.", "Where the asymmetry is near 1, Vzz's sign and axis say little."]}, "run_times": {"this_property": ["Our DFT code, r²SCAN single point with electric field gradients, 2 runs (13 atoms): 15 s (420 k-points) and 28 s (756 k-points) on 16 vCPUs (AMD EPYC)."]}}